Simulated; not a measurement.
{"formula": "Hf2TiNiCu2Al3", "space_group": "Amm2", "property": "relaxed structure and formation energy", "method": {"name": "r²SCAN", "program": "dft", "known_error": "On alloys and other crystals with few anions or none in our tests, it missed measured formation enthalpies by 0.05 eV per atom and volumes by 1.5% on average. Its competing phases and elements may have used any of our builds. Put on one zero, their energies agreed within 0.13 meV per atom in nine of ten, but about one magnetic run in fifty ended in another state."}, "notes": ["A learned potential took the relaxation's first steps, and DFT finished it. No distortion of lower symmetry was looked for, except any that an order of spins or orbitals brings, so the crystal may be unstable against one.", "The values with spin–orbit coupling rest on a further run, with no atom moved. All the others leave it out.", "The hull is built from a list of measured and predicted phases of these elements, in the same method. Most of those were relaxed by a learned potential and then loosely by DFT, which in a few left the potential's cell as it was.", "In our tests the cohesive energies of 22 transition metals missed by 0.4 eV per atom on average, and a compound carries its elements' errors in proportion.", "The states at the Fermi level are averaged over about 0.1 eV.", "A label such as Al1 counts that element's sites, in the structure's order.", "The formation energy is relative to hcp Hf, ω-Ti (lower in r²SCAN than its usual form), ferromagnetic fcc Ni, fcc Cu and fcc Al.", "Our list of phases has no other structure of this formula, so none was compared."], "structure": {"cell": {"a": 3.911, "b": 11.031, "c": 6.408}, "sites": [["Hf", "4d", 0, 0.2062, 0], ["Ti", "2a", 0, 0, 0.3823], ["Ni", "2a", 0, 0, 0.7832], ["Cu", "4e", 0.5, 0.1636, 0.2938], ["Al", "2b", 0.5, 0, 0.0382], ["Al", "4e", 0.5, 0.1214, 0.6682]], "relaxed_in": "r²SCAN", "before_relaxation": {"source": "a calculated one from the Open Quantum Materials Database", "space_group": "Amm2", "cell": {"a": 3.92, "b": 11.11, "c": 6.438}, "sites": [["Hf", "4d", 0, 0.2057, 0], ["Ti", "2a", 0, 0, 0.3838], ["Ni", "2a", 0, 0, 0.7859], ["Cu", "4e", 0.5, 0.1648, 0.2935], ["Al", "2b", 0.5, 0, 0.0405], ["Al", "4e", 0.5, 0.1209, 0.6673]]}}, "values": {"formation_energy_eV_per_atom": -0.499, "energy_above_hull_meV_per_atom": 19, "cohesive_energy_eV_per_atom": 5.01, "band_gap_eV": 0.0, "states_at_fermi_level_per_eV_per_atom": 0.42, "unenhanced_sommerfeld_coefficient_mJ_per_K2_per_mol_of_atoms": 0.99, "density_g_per_cm3": 8.07, "volume_Å3_per_atom": 15.36, "magnetic_order": "none", "formation_energy_with_spin_orbit_eV_per_atom": -0.5, "band_gap_with_spin_orbit_eV": 0.0, "states_at_fermi_level_with_spin_orbit_per_eV_per_atom": 0.42, "dimensions_of_bonding": 3, "is_polar": true, "nearest_neighbours_Å": {"Cu–Al": 2.44, "Ni–Al": 2.48, "Ti–Ni": 2.57, "Hf–Ni": 2.67}, "neighbours": {"Hf": "1 Ni at 2.67 Å, 4 Cu at 2.76 Å, 6 Al (2 at 2.93, 2 at 3.01 and 2 at 3.04 Å), 2 Ti at 3.33 and 3.34 Å and 2 Hf at 3.35 Å", "Ti": "1 Ni at 2.57 Å, 4 Cu at 2.72 Å, 6 Al (2 at 2.95 and 4 at 3.00 Å) and 4 Hf (2 at 3.33 and 2 at 3.34 Å)", "Ni": "6 Al (4 at 2.48 and 2 at 2.55 Å), 1 Ti at 2.57 Å and 2 Hf at 2.67 Å", "Cu": "3 Al (2 at 2.44 and 1 at 2.50 Å), 2 Ti at 2.72 Å and 4 Hf at 2.76 Å", "Al1": "2 Cu at 2.44 Å, 2 Ni at 2.55 Å, 2 Al at 2.72 Å, 2 Ti at 2.95 Å and 4 Hf at 3.01 Å", "Al2": "2 Cu at 2.44 and 2.50 Å, 2 Ni at 2.48 Å, 2 Al at 2.68 and 2.72 Å, 4 Hf (2 at 2.93 and 2 at 3.04 Å) and 2 Ti at 3.00 Å"}, "shortest_distances_of_other_pairs_Å": {"Cu–Cu": 3.61, "Ti–Ti": 3.91, "Ni–Ni": 3.91}, "lowest_mixture_of_other_formulas": [{"formula": "Hf3NiCu2Al3", "space_group": "P-62m", "share_of_atoms": 0.5, "formation_energy_eV_per_atom": -0.545, "structure_is_from": "OQMD"}, {"formula": "TiCuAl", "space_group": "Cmcm", "share_of_atoms": 0.333, "formation_energy_eV_per_atom": -0.401, "structure_is_from": "our own calculations"}, {"formula": "HfNiAl", "space_group": "P-62m", "share_of_atoms": 0.167, "formation_energy_eV_per_atom": -0.674, "structure_is_from": "the Materials Project"}], "energy_above_that_mixture_meV_per_atom": 19}, "notes_on_the_results": {"notes": ["No lower state came from starting with parallel or opposed spins."]}, "run_times": {"relaxation_and_ground_state": ["The learned potential PET-OMat, first guess at the structure, which DFT may not use (9 atoms): 10 s on 4 vCPUs (AMD EPYC).", "r²SCAN single point, 8 runs (9 atoms): from 16 s (240 k-points, light settings) to 35 s (648 k-points) on 4 vCPUs (AMD EPYC), summing to 3.3 min.", "r²SCAN single point, 4 runs (18 atoms, spin-polarised, light settings): from 21 s (144 k-points) to 26 s (162 k-points) on 16 vCPUs (AMD EPYC), summing to 93 s.", "r²SCAN relaxation (9 atoms, 288 k-points, 6 steps): 14 s on 16 vCPUs (AMD EPYC).", "r²SCAN single point with band energies (9 atoms, 324 k-points, bands at 265 k-points): 22 s on 16 vCPUs (AMD EPYC).", "r²SCAN single point with density of states (9 atoms, 150 k-points, 1,200-point k-mesh for the density of states): 15 s on 16 vCPUs (AMD EPYC).", "r²SCAN+SOC single point with density of states (9 atoms, 150 k-points, 1,200-point k-mesh for the density of states): 35 s on 16 vCPUs (AMD EPYC).", "Together these used 61 vCPU-minutes."]}}